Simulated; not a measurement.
{"formula": "La4SnSbN", "space_group": "Cmcm", "property": "electric field gradients and quadrupole couplings", "method": {"name": "r²SCAN+rVV10", "program": "dft", "known_error": "In our tests on 74 crystals, none a known magnet or with a U, 83 quadrupole couplings lay typically 10% from the measured ones, but small ones can be far off, and in four salts with nearly degenerate d orbitals Fe's Mössbauer splittings were mostly 1.6 to 3 times too large."}, "notes": ["The gradients are for atoms at rest. Vzz is the tensor's principal value of largest size. A coupling is the size of eQVzz/h, for the isotope's tabulated quadrupole moment Q (Stone, IAEA, INDC(NDS)-0833, 2021). A site's number counts its element's sites in the structure's order.", "Spin–orbit coupling is left out, which can move the gradients at and beside Sn and Sb. In our tests it moved some heavy elements' by next to nothing, and Bi's in Bi₂Se₃ by over half.", "The gradients are those of the magnetic state, whose order, uneven filling of the orbitals or slight distortion can give a site a gradient or an asymmetry that the structure's symmetry forbids. Where it makes a site's atoms differ, the largest is given. An NQR line leaves out the hyperfine field of that order, which would split it.", "The remaining notes are on the crystal's structure and ground state.", "r²SCAN+rVV10 can give a metal moments that are too large, or that the real one lacks, and can choose the wrong order."], "caution": "Some of these results are doubtful; see the notes after them.", "structure": {"cell": {"a": 6.884, "b": 17.501, "c": 6.898}, "sites": [["La", "4c", 0, 0.0758, 0.25], ["La", "4c", 0, 0.4176, 0.25], ["La", "8d", 0.25, 0.25, 0], ["Sn", "4c", 0, 0.6094, 0.25], ["Sb", "4c", 0, 0.8889, 0.25], ["N", "4c", 0, 0.2756, 0.25]], "relaxed_in": "r²SCAN+rVV10", "starting_structure": "a calculated one from the Alexandria database"}, "values": {"sites": {"La1": {"Vzz_1e21_V_per_m2": -4.81, "asymmetry": 0.48, "isotope": "139La", "quadrupole_coupling_size_MHz": 24.0, "highest_NQR_line_MHz": 5.01}, "La2": {"Vzz_1e21_V_per_m2": -15.6, "asymmetry": 0.37, "isotope": "139La", "quadrupole_coupling_size_MHz": 77.6, "highest_NQR_line_MHz": 16.4}, "La3": {"Vzz_1e21_V_per_m2": -29.9, "asymmetry": 0.42, "isotope": "139La", "quadrupole_coupling_size_MHz": 149, "highest_NQR_line_MHz": 31.3}, "Sn": {"Vzz_1e21_V_per_m2": -3.04, "asymmetry": 0.94}, "Sb": {"Vzz_1e21_V_per_m2": 4.95, "asymmetry": 0.59, "Vzz_axis": "along c (towards a neighbouring La)", "isotope": "121Sb", "quadrupole_coupling_size_MHz": 65.0, "highest_NQR_line_MHz": 18.4}, "N": {"Vzz_1e21_V_per_m2": 3.6, "asymmetry": 0.02, "isotope": "14N", "quadrupole_coupling_size_MHz": 1.78, "highest_NQR_line_MHz": 1.34}}}, "ground_state": {"method": "r²SCAN+rVV10", "program": "dft", "energy_above_hull_meV_per_atom": 68, "magnetic_order": "ferromagnetic"}, "notes_on_the_results": {"notes": ["By Löwdin's projections, Sb's p orbital along the axis of Vzz holds 1.28 electrons, and the two across it 1.29 each on average. These counts move charge from anions to cations, so they compare only between sites with like neighbours, and to about 0.03 electron. In our tests an imbalance of under 0.2 electron followed the gradient poorly.", "At La1, La2, La3, Sn and N, a coarser mesh of k-points may change the gradient by up to a quarter, or by 0.04 × 10²¹ V/m² where it is small.", "Where the asymmetry is near 1, Vzz's sign and axis say little."]}, "run_times": {"this_property": ["r²SCAN+rVV10 single point with electric field gradients, 2 runs (14 atoms, spin-polarised): 65 s (200 k-points) and 90 s (480 k-points) on 16 vCPUs (AMD EPYC).", "r²SCAN+rVV10 single point (14 atoms, 216 k-points, spin-polarised): 1.8 min on 16 vCPUs (AMD EPYC).", "Together these used 71 vCPU-minutes."]}}